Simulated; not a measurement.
{"formula": "La2Pd2Ga", "space_group": "Immm", "property": "Bader charges", "method": {"name": "r²SCAN, with Bader's analysis of the density", "program": "our DFT code", "known_error": "In our tests on over 100 crystals, our DFT code's and VASP's mean charges of an element differed by 0.01 e in the median, and by about 0.3 e at most, in perchlorates, where our DFT code's match a calculation with all the electrons."}, "notes": ["A Bader charge is not an oxidation state: in a salt it's usually smaller, and in an alloy it also counts how the atoms share the space.", "Our own script averages the atoms' charges, and gives any maximum of the density on a bond between two like atoms of a non-metal or metalloid to those atoms.", "Electrons between the atoms, as in an electride, count as an atom's unless the density has a maximum there."], "caution": "The crystal's structure or ground state is in some doubt; see the notes after the results.", "values": {"mean_charges_e": {"La": 1.35, "Pd": -1.06, "Ga": -0.58}, "mean_basin_volumes_Å3": {"La": 22.9, "Pd": 23.0, "Ga": 22.8}}, "structure": {"cell": {"a": 4.573, "b": 5.764, "c": 8.708}, "sites": [["La", "4i", 0, 0, 0.299], ["Pd", "4g", 0, 0.2576, 0], ["Ga", "2b", 0, 0.5, 0.5]], "relaxed_in": "r²SCAN", "starting_structure": "a calculated one from the Alexandria database"}, "ground_state": {"method": "r²SCAN", "program": "our DFT code", "energy_above_hull_meV_per_atom": 25, "magnetic_order": "none"}, "notes_on_the_results": {"notes": ["The remaining notes are on the crystal's structure and ground state.", "Learned potentials relaxed some other structures of this formula and put them higher, and DFT didn't calculate them, so one may still be lower."]}, "run_times": {"this_property": ["Our DFT code, r²SCAN single point with Bader charges (5 atoms, 756 k-points): 18 s on 4 vCPUs (AMD EPYC)."]}}